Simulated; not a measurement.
{"formula": "Ca2AuSb", "space_group": "Fm-3m", "property": "point defect", "of": {"defect": "Se on Sb's site"}, "method": {"name": "DD-RSH-CAM supercell at one k-point, with the atoms held where r²SCAN+rVV10 left them after a search in PBEsol, and corrected for its size", "program": "VASP 6.6.1, with our DFT code for the band gap and the permittivities, and pydefect 0.10.1 for the correction", "known_error": "Seventeen donors' levels were 0.19 eV from measured ones on average, but the six deeper than 0.1 eV were 0.4 off and the worst 1.7."}, "notes": ["Only the nearest neighbours are listed, so longer bonds may be left out.", "A shallow level's depth isn't the hybrid's own, since the model takes its mass and permittivity from the study in r²SCAN.", "The remaining notes are on the crystal's structure and ground state.", "The ground state's two gaps alone don't show whether spin–orbit coupling has inverted the bands.", "Without spin–orbit coupling, a narrow gap in r²SCAN+rVV10 of a compound of Sb, Te, Hg or Tl can be too wide as well as too narrow.", "With spin–orbit coupling a gap in r²SCAN+rVV10 is usually too narrow, unless the bands are inverted, so it needn't be nearer the real one than the gap without."], "caution": "Some of these results are doubtful; see the notes after them.", "values": {"host_band_gap_eV": 0.18, "stable_charges": [1, 0], "transition_levels": [{"charges": "+1/0", "above_valence_band_eV": 0.18, "below_conduction_band_eV": 0.0, "kind": "shallow donor"}]}, "structure": {"cell": {"a": 7.446}, "sites": [["Ca", "8c", 0.25, 0.25, 0.25], ["Au", "4a", 0, 0, 0], ["Sb", "4b", 0.5, 0.5, 0.5]], "relaxed_in": "r²SCAN+rVV10", "starting_structure": "a calculated one from the Open Quantum Materials Database"}, "ground_state": {"method": "r²SCAN+rVV10", "program": "our DFT code", "energy_above_hull_meV_per_atom": 43, "magnetic_order": "none"}, "notes_on_the_results": {"notes": ["Charges from +1 to −1 were calculated, in a supercell of 48 atoms whose images lie 10.5 Å apart. There, at one mean-value k-point, away from Γ, VASP relaxed ten defect structures with PBEsol, and then, with r²SCAN+rVV10, the best at each charge that the defect held. A relaxation stops, often at its first step in the second functional, once it is predicted to gain under 4 meV more in the first or 8 meV in the second, and that gain is counted. One that runs out of steps may have up to 50 meV left. The size correction (after Kumagai and Oba) uses a static permittivity of 47. Across a direct gap of only 0.50 eV that permittivity may be too large, and so the correction too small.", "VASP then ran DD-RSH-CAM on three of the defect's structures and on the perfect cell, with the atoms held. Those are the states that were stable in r²SCAN or might become so, and the hybrid hasn't tested any other charge. The valence-band top is the perfect cell's highest level, moved by r²SCAN's step from its k-point to the true top, and the gap of 0.2 eV is DD-RSH-CAM's by our DFT code. These values leave out spin–orbit coupling, which narrows the ground state's gap by 0.38 eV. DD-RSH-CAM's share of exact exchange falls from 100% at short range to 3% at long range, which is the inverse of the crystal's electronic permittivity, and is half way between at 0.4 Å. Where a band edge is made of d levels whose shell isn't full, DD-RSH-CAM's gap can be far too wide: by 1 to 3 eV in the monoxides from MnO to NiO (Liu et al., 2020, J. Phys.: Condens. Matter 32, 015502). In our tests it is 0.7 eV too wide in TiO₂, whose shell is empty, and in LiCoO₂, whose cobalt has no moment, it is 6.5 eV where HSE06 gives 4.2.", "As the Fermi level rises through the gap, the defect's charge goes from +1 to 0. (+1/0) is shallow: no deeper state of its electron was found, and a hydrogen-like model with a calculated band mass of 0.38 free-electron masses binds it by under 0.01 eV. No negative state was found to be stable in the gap (though the crossing (+1/−1) lies only 0.30 eV inside the conduction band).", "Counting from the valence-band top, the study from r²SCAN+rVV10's energies, in HSE06's gap of 0.4 eV, has (+1/0) at 0.31 eV. That puts (+1/0) 0.05 eV below HSE06's conduction-band bottom.", "At a charge of +1, it has 8 Ca at 3.15 to 3.18 Å and 6 Au at 3.77 to 3.80 Å, where Sb had 8 Ca at 3.22 Å and 6 Au at 3.72 Å.", "At a charge of −1 the extra electrons spread widely from each of the search's usual starting structures that settled in PBEsol, whose conduction band lies too low. So four distorted starting structures were relaxed again at a k-point where that band lies 0.19 eV higher. None gave a settled structure with those electrons localised in the gap. A DX centre isn't ruled out.", "The remaining notes are on the crystal's structure and ground state.", "Another structure of this formula, one from our own calculations in space group P2_1/m, lies 42 meV per atom below the crystal."]}, "run_times": {"this_property": ["Our DFT code, r²SCAN DFPT permittivity and Born charges with their ground state (4 atoms, 7×7×7 k-mesh, 11×11×11 k-mesh for the density and further k-points of its own for the field's response): 72 s on 4 vCPUs (AMD EPYC).", "Our DFT code, RPA@r²SCAN dielectric matrix at one q-point with its ground state (4 atoms, 2×2×2 k-mesh, 926 empty bands, 150 eV screening cutoff): 4 s on 16 vCPUs (AMD EPYC).", "Our DFT code, DD-RSH-CAM single point (4 atoms, 5×5×5 k-mesh): 22 s on 16 vCPUs (Intel Xeon).", "Our DFT code, DD-RSH-CAM's screened stand-in single point with band energies (4 atoms, 5×5×5 k-mesh, bands at 2 k-points): 25 s on 16 vCPUs (Intel Xeon).", "Our DFT code, r²SCAN single point, 2 runs (4 atoms): 5 s (5×5×5 k-mesh) and 6 s (7×7×7 k-mesh) on 4 vCPUs (AMD EPYC).", "Our DFT code, r²SCAN single point with band energies, 4 runs (4 atoms, 6×6×6 k-mesh): from 6 s (bands at 18 k-points) to 7 s (bands at 21 k-points) on 4 vCPUs (AMD EPYC), summing to 26 s.", "Our DFT code, HSE06 single point with band energies (4 atoms, 5×5×5 k-mesh, bands at 3 k-points): 13 s on 16 vCPUs (AMD EPYC).", "Our DFT code, r²SCAN single point with band energies (4 atoms, 6×6×6 k-mesh, bands at 4 k-points): 6 s on 4 vCPUs (Intel Xeon).", "Our DFT code, r²SCAN DFPT Γ-point phonons, permittivity and Born charges with their ground state (4 atoms, 7×7×7 k-mesh, 11×11×11 k-mesh for the density and further k-points of its own for the field's response): 2.2 min on 4 vCPUs (Intel Xeon).", "pydefect, finite-size charge corrections, 12 runs: 2 to 3 s each on 4 vCPUs, summing to 26 s.", "Its runs, timed or not, include those on the perfect crystal, and the semilocal search for the defect's structures."]}}